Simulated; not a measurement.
{"formula": "CuInF5", "space_group": "C2/c", "property": "altermagnetism and spin splitting", "method": {"name": "r²SCAN+U (U = 3 eV on Cu)", "program": "dft", "known_error": "Its classing of a given order agreed with a second analysis for all 137 antiferromagnets in our tests, and r²SCAN overstated the largest splitting by 40% in the one metal that we set against photoemission (Yang et al., arXiv:2405.12575)."}, "notes": ["These values belong to the calculated collinear order, which may well not be the real one, and another order would have others.", "The remaining notes are on the crystal's structure and ground state.", "In our tests on five chlorides and bromides, the gap in r²SCAN with a U was up to 1.5 eV too narrow. We have tested no fluoride, whose gap may be several eV too narrow.", "r²SCAN+U can choose the wrong magnetic order, or give one to a crystal that really has none."], "caution": "Some of these results are doubtful; see the notes after them.", "structure": {"cell": {"a": 8.38, "b": 6.92, "c": 6.944, "beta": 111.92}, "sites": [["Cu", "4a", 0, 0, 0], ["In", "4e", 0, 0.4434, 0.25], ["F", "4e", 0, 0.1229, 0.25], ["F", "8f", 0.0203, 0.3274, 0.9631], ["F", "8f", 0.2364, 0.0544, 0.6344]], "relaxed_in": "r²SCAN+U (U = 3 eV on Cu)", "starting_structure": "a calculated one from the Alexandria database"}, "values": {"is_altermagnet": true, "largest_spin_moment_within_a_sphere_μB": 0.81, "wave_type": "d", "mean_splitting_in_the_top_1_eV_of_filled_states_eV": 0.043, "mean_splitting_in_the_bottom_1_eV_of_empty_states_eV": 0.049, "largest_splitting_in_those_filled_states_eV": 0.205, "is_clearly_below_other_sorts_of_order": false, "best_other_order_less_best_altermagnet_meV_per_magnetic_atom": -0.2}, "ground_state": {"method": "r²SCAN+U", "program": "dft", "energy_above_hull_meV_per_atom": 30, "magnetic_order": "antiferromagnetic"}, "notes_on_the_results": {"notes": ["In the calculated order, spins are opposed in all of the Cu–Cu pairs at 3.47 Å. The real crystal's pattern can be another.", "It is an altermagnet, of d-wave type. No translation or inversion takes one spin's atoms to the other's, but a twofold rotation does. So the two spins' bands are split, with a sign that changes across two surfaces through Γ. Of the orders that were searched, the best that isn't an altermagnet lies within 0.5 meV per Cu of it, which is too close to rank. That compares the best order of each sort on the structure and k-points of the search's rougher runs, and so leaves out what each gains by relaxing. An order that alternates from cell to cell is no altermagnet. For each of the 5 distinct ways to double the cell, the one that is most like this order was also run, with no atom moved from this order's own relaxed structure. The lowest of those, which alternates across the (100) planes, lies within 0.5 meV per Cu of it, which is too close to rank. The energy that is given for the best other order counts the lowest of the doubled cells too.", "The splittings leave out spin–orbit coupling, and are between each band and the same band of the other spin at its k-point. A mean splitting is over a mesh of 1,009 k-points that is skewed to keep off the planes where symmetry allows no splitting. The largest splitting found in the top 1 eV of the filled states is 0.21 eV, between −0.96 and −0.76 eV from the valence top, at a point near k = (0.51, 0.47, −0.44). Bands are paired in order of energy, which understates a splitting where they cross. Here k is in the reciprocal axes of the conventional cell."]}, "run_times": {"this_property": ["r²SCAN+U single point with band energies, 2 runs (14 atoms, 243 k-points, bands at 252 k-points, spin-polarised): 35 to 37 s each on 16 vCPUs (AMD EPYC).", "r²SCAN+U single point, 6 runs (spin-polarised): from 14 s to 37 s (both of those: 28 atoms, 72 k-points) on 16 vCPUs (AMD EPYC), summing to 2.3 min.", "Together these used 56 vCPU-minutes."]}}